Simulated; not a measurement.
{"series": "Loss of Me from MMe2(OMe)2 as a radical, in the gas", "what_changes": "the central atom, M", "about": "These values are gathered from the members' own records, and the series may have further members that aren't given here. A pair of members is compared in the methods that have both. The methods disagree on it if two put it in opposite orders, each by more than any stated margin, and it's otherwise too close to tell if one is within that margin. Signs are counted likewise. A percentage is null where the mean size is within the margin. Agreement between methods doesn't show that they're right.", "quantities": [{"quantity": "the reaction's enthalpy at 298 K, in kJ/mol", "methods_and_checks": ["Single points, in Gaussian bases, on PBE0-D3(BJ) structures, with shared vibrational and spin–orbit terms. CCSD(T) is in a triple-zeta basis, with MP2's correction to quadruple zeta. A member may never have been made. The check that follows covers only the members that are marked as within it. On 36 measured main-group bond enthalpies (nearly all to H, halogens or alkyls, and none of them to Ga or In), ωB97M-V is off by a mean of 10 kJ/mol (3.1%), and passes the marks that were set beforehand."], "members": [{"member": "SiMe2(OMe)2", "note": "It's within the check.", "ωB97M-V": 409.5, "PBE0-D3(BJ)": 385.3, "r²SCAN-D4": 369.4, "ωB97M(2)": 405.8, "CCSD(T)": 398.9}, {"member": "GeMe2(OMe)2", "note": "It's within the check.", "ωB97M-V": 338.5, "PBE0-D3(BJ)": 328.1, "r²SCAN-D4": 308.6, "ωB97M(2)": 345.3, "CCSD(T)": 344.8}, {"member": "SnMe2(OMe)2", "note": "It's within the check.", "ωB97M-V": 286.8, "PBE0-D3(BJ)": 274.0, "r²SCAN-D4": 251.5, "ωB97M(2)": 290.9, "CCSD(T)": 289.0}], "agreement": {"margin": 4.0, "all methods": {"on_each_member's_sign": {"agree": 3, "disagree": 0}, "on_each_pair's_order": {"agree": 3, "disagree": 0}}, "PBE0-D3(BJ) against ωB97M-V": {"on_each_member's_sign": {"agree": 3, "disagree": 0}, "on_each_pair's_order": {"agree": 3, "disagree": 0}, "mean_difference": -15.8, "mean_absolute_difference_as_percent_of_the_mean_size": 4.6, "mean_absolute_difference_in_changes_between_members_as_percent_of_their_mean_size": 11.2}, "r²SCAN-D4 against ωB97M-V": {"on_each_member's_sign": {"agree": 3, "disagree": 0}, "on_each_pair's_order": {"agree": 3, "disagree": 0}, "mean_difference": -35.1, "mean_absolute_difference_as_percent_of_the_mean_size": 10.2, "mean_absolute_difference_in_changes_between_members_as_percent_of_their_mean_size": 8.3}, "ωB97M(2) against ωB97M-V": {"on_each_member's_sign": {"agree": 3, "disagree": 0}, "on_each_pair's_order": {"agree": 3, "disagree": 0}, "mean_difference": 2.4, "mean_absolute_difference_as_percent_of_the_mean_size": 1.4, "mean_absolute_difference_in_changes_between_members_as_percent_of_their_mean_size": 8.6}, "CCSD(T) against ωB97M-V": {"on_each_member's_sign": {"agree": 3, "disagree": 0}, "on_each_pair's_order": {"agree": 3, "disagree": 0}, "mean_difference": -0.7, "mean_absolute_difference_as_percent_of_the_mean_size": 1.8, "mean_absolute_difference_in_changes_between_members_as_percent_of_their_mean_size": 13.8}}}, {"quantity": "the length of the bond that breaks, in Å", "methods_and_checks": ["Relaxed in PBE0-D3(BJ), in the DFT code. On 33 measured gas-phase bond lengths, PBE0-D3(BJ) is off by a mean of 0.009 Å (0.5%), and passes the marks that were set beforehand."], "members": [{"member": "SiMe2(OMe)2", "PBE0-D3(BJ)": 1.856}, {"member": "GeMe2(OMe)2", "PBE0-D3(BJ)": 1.929}, {"member": "SnMe2(OMe)2", "PBE0-D3(BJ)": 2.125}]}]}